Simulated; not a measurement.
{"formula": "Sr2Ag5Ga4", "space_group": "Fmmm", "property": "plasma frequency and Fermi velocity", "method": {"name": "r²SCAN", "program": "The DFT code and BoltzTraP2 26.3.1", "known_error": "In our tests on 28 metals, its plasma frequencies missed the measured ones by 13% in the median and were mostly too high, most of all in the magnets Fe and FeSn, at 1.7 and 2.6 times the measured."}, "notes": ["BoltzTraP2 interpolated the bands from 1066 irreducible k-points. The sums over the Fermi surface are at 300 K, without spin–orbit coupling. The plasma frequency is Drude's, unscreened. All electrons are taken to have one mean free path λ, which isn't calculated. Correlations that make electrons heavier are left out."], "values": {"plasma_frequency_eV": 4.06, "rms_fermi_velocity_1e5_m_per_s": 6.03, "resistivity_times_mean_free_path_1e-16_ohm_m2": 19.3, "lowest_plasma_frequency_eV": 3.71, "highest_plasma_frequency_eV": 4.6, "resistivity_times_mean_free_path_along_best_axis_1e-16_ohm_m2": 15.3, "resistivity_times_mean_free_path_along_worst_axis_1e-16_ohm_m2": 22.8}, "structure": {"cell": {"a": 6.001, "b": 9.907, "c": 16.109}, "sites": [["Sr", "8i", 0, 0, 0.3592], ["Ag", "4a", 0, 0, 0], ["Ag", "8e", 0.25, 0.25, 0], ["Ag", "8f", 0.25, 0.25, 0.25], ["Ga", "16m", 0, 0.147, 0.1317]], "relaxed_in": "r²SCAN", "starting_structure": "a calculated one from the Alexandria database"}, "ground_state": {"method": "r²SCAN", "program": "dft", "energy_above_hull_meV_per_atom": 74, "magnetic_order": "none"}, "notes_on_the_results": {"notes": ["The plasma frequency is 4.60 eV along b, 3.80 along a and 3.71 along c, with a root mean square of 4.06. On their own k-mesh, these sums have 0.38 states per eV and atom at the Fermi level.", "The resistivity times λ is 15.3 × 10⁻¹⁶ Ω m² along b, 21.5 along a and 22.8 along c, with a harmonic mean of 19.3."]}, "run_times": {"this_property": ["r²SCAN single point with band energies, 7 runs (11 atoms, 192 k-points): from 12 s (bands at 66 k-points) to 43 s (bands at 1,066 k-points) on 16 vCPUs (AMD EPYC), summing to 3.1 min.", "BoltzTraP2, band interpolation and Boltzmann transport, 4 runs (11 atoms, 5 bands): from 4 s (66 irreducible k-points) to 10 s (1,066 irreducible k-points) on 4 vCPUs (AMD EPYC), summing to 24 s.", "Together these used 51 vCPU-minutes."]}}